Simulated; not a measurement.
{"formula": "PdAu2Zn2", "space_group": "R-3m", "property": "electric field gradients and quadrupole couplings", "method": {"name": "r²SCAN", "program": "our DFT code", "known_error": "These runs use's own PAW data, which differ from the ground state's."}, "notes": ["The gradients are for atoms at rest. Vzz is the tensor's principal value of largest size. A coupling is the size of eQVzz/h, for the isotope's tabulated quadrupole moment Q (Stone, IAEA, INDC(NDS)-0833, 2021).", "Spin–orbit coupling is left out, which can move the gradients at and beside Au. In our tests it moved some heavy elements' by next to nothing, and Bi's in Bi₂Se₃ by over half."], "caution": "Some of these results are doubtful; see the notes after them.", "values": {"sites": {"Pd": {"Vzz_1e21_V_per_m2": -3.05, "asymmetry": 0.05, "isotope": "105Pd", "quadrupole_coupling_size_MHz": 48.7, "highest_NQR_line_MHz": 14.6}, "Au": {"Vzz_1e21_V_per_m2": -0.83, "asymmetry": 0.01, "Vzz_axis": "at 60° to its shortest bond (to Zn)", "isotope": "197Au", "quadrupole_coupling_size_MHz": 11.0, "highest_NQR_line_MHz": 5.48}, "Zn": {"Vzz_1e21_V_per_m2": 3.18, "asymmetry": 0.01, "isotope": "67Zn", "quadrupole_coupling_size_MHz": 9.38, "highest_NQR_line_MHz": 2.81}}}, "structure": {"cell": {"a": 4.314, "c": 14.378}, "sites": [["Pd", "3a", 0, 0, 0], ["Au", "6c", 0, 0, 0.2126], ["Zn", "6c", 0, 0, 0.3976]], "relaxed_in": "r²SCAN", "starting_structure": "a calculated one from the Alexandria database"}, "ground_state": {"method": "r²SCAN", "program": "our DFT code", "energy_above_hull_meV_per_atom": 16, "magnetic_order": "none"}, "notes_on_the_results": {"notes": ["At Au, a coarser mesh of k-points changes the gradient by 10%.", "By Löwdin's projections in our DFT code, Au's d orbitals hold 9.77 electrons, and dxy + dx²−y² − (dxz + dyz)/2 − dz² is −0.01, with z along the axis of Vzz. These counts move charge from anions to cations, so they compare only between sites with like neighbours, and to about 0.03 electron. A positive imbalance makes Vzz more positive, but uneven p orbitals, which aren't counted, often outweigh it.", "The gradient at Pd is what is left of large parts that cancel. In our repeats of gradients over 0.3 × 10²¹ V/m² that passed our other checks, our DFT code's and VASP's sizes differed by over a quarter at 3 of 36 sites of Pd.", "The gradient at Au is less sure than the known error says. Those of linear gold(I) were 11 to 38% too small, and those of square-planar gold(III) up to 1.9 mm/s off, most of all where the measured one is near zero.", "At Pd and Zn, a coarser mesh of k-points may change the gradient by up to a quarter, or by 0.04 × 10²¹ V/m² where it is small.", "The remaining notes are on the crystal's structure and ground state.", "The crystal's relaxation began in space group C2/m with 5 atoms in the primitive cell, and ended within 0.03 Å of the higher symmetry of space group R-3m.", "Another structure of this formula, one from our own calculations in space group I4/mmm, lies 15 meV per atom below the crystal."]}, "run_times": {"this_property": ["Our DFT code, r²SCAN single point with electric field gradients (5 atoms, 5,184 k-points): 79 s on 4 vCPUs (Intel Xeon).", "Our DFT code, r²SCAN single point with electric field gradients on a coarser k-mesh as a check (5 atoms, 2,400 k-points): 77 s on 4 vCPUs (Intel Xeon).", "Our DFT code, r²SCAN single point (5 atoms, 1,152 k-points): 24 s on 4 vCPUs (AMD EPYC).", "Together these used 12 vCPU-minutes."]}}